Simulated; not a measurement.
{"defect": "interstitial F", "place": "2.1 Å from the electrode's outer plane at interface 2", "stack": "orthorhombic Hf₀.₅Zr₀.₅O₂ between TiN(111) electrodes with 5.6 more O per nm²", "series": ["Interstitial F, in a stack of orthorhombic Hf₀.₅Zr₀.₅O₂ between TiN(111) electrodes with 5.6 more O per nm², by its depth", "Interstitials at interface 2, in a stack of orthorhombic Hf₀.₅Zr₀.₅O₂ between TiN(111) electrodes with 5.6 more O per nm², by the element", "Interstitial F at the interface, for orthorhombic Hf₀.₅Zr₀.₅O₂ between electrodes, by the electrode"], "model": "The clean cell has 374 atoms and an area of 160 Å², with sides of 15.2 and 10.5 Å. It repeats the electrode and the oxide with no vacuum, so it's a shorted capacitor with two interfaces, whose outer planes of metal are 18.1 Å apart. The electrode is 7 atomic planes of rock-salt TiN(111), ending in Ti. It's strained by +1.6% and +1.3% in the plane, to fit the oxide, which has r²SCAN's lattice. The oxide has 9 O atoms beyond its formula for each interface. Its interior is polarised across the layers, from interface 2 towards interface 1, and its planes of Hf and Zr alternate. From interface 1 to 2, its planes of 12 cations have 20, 24, 25, 24, 24, 24 and 21 O atoms before, between and after them. The oxide's first layer at interface 1 is polarised the other way, which makes a head-to-head wall about 5 Å in, with an extra O atom. The learned potential PET-MAD annealed its faces from 2200 K, with springs that kept the electrode whole and the layers from mixing. r²SCAN took the lowest of 3 such stacks, tried 14 local disturbances on it (none of the last round lowered it by over 0.06 eV), and relaxed its atoms and period. It is one model, and a real interface has many structures. The Zr atoms at the head-to-head wall can trap electrons, which then count in the charge state of a defect beside them.", "method": "Plane-wave PAW DFT, with waves that fade out about a cutoff of 510 eV and end at 561, a shifted 2×2×1 k-mesh and 0.2 eV of Gaussian smearing, extrapolated to none. The meta-GGA r²SCAN relaxed all the atoms. The screened hybrid HSE06, the meta-GGA LAK and the GGA PBEsol are single points on its structures. Each functional's last run had a search for lower electronic states, and a free spin unless a note says otherwise. A hybrid gives the oxide the widest gap of these, and is the least suited to the metal. The learned potential PET-MAD tried it in 14 voids of this region, and relaxed 29 more starts around the best. r²SCAN relaxed 4 of the resulting forms. Before r²SCAN's lowest form was chosen, another learned potential relaxed 64 distortions of the best so far, and r²SCAN relaxed 1 of the new forms that it gave. The lattice is the clean stack's. Every formation energy includes r²SCAN's step to a 4×4×1 mesh, which is +0.00 eV. The oxide's band edges are its bulk's in the same functional, lined up by the potential at its inner atoms. The cell is neutral, so any charge on the defect comes from the electrodes, whose Fermi level sets it. Every value is for this cell's 6.3 × 10¹³ defects per cm², with no correction to a lone defect. Inside the oxide that density favours smaller charges, lowers a positive defect's levels and raises a negative one's. No value has vibrations or temperature.", "known_errors": "Against 10 measured barriers for electrons, in stacks with stoichiometric interfaces, HSE06 was 1.34 eV off on average (42% of their size), mostly too low. That failed our check, as it did no better between like cases than predicting no change. Against 8 measured barriers for electrons, in stacks with oxidised interfaces, HSE06 was 0.80 eV off on average (25% of their size), mostly too low. That failed our check, as it did no better between like cases than predicting no change. A defect's shift of the barrier had the measured sign in 9 of 9 cases in HSE06, as a median over sites, though 7 of those medians were under 0.1 eV. No formation energy or size of a shift was checked. Where this model's barriers differ from a real gate's, a defect inside the oxide can take another charge there, and its energy differs by about its charge times that. In r²SCAN, doubling the cell's area (at one k-point) lowered the formation energies of charged defects inside the oxide by 0.07 to 0.21 eV in HfO₂ (four cases, averaging 3.5% of their mean size) and by 0.4 to 0.5 eV in SiO₂ (three, 23%). It moved two in amorphous Al₂O₃ by −0.1 and +0.7 eV, the second of which had rebuilt the small cell's glass, and two at an interface by up to 0.06 eV. A harder search, from other random starts, agreed within 0.02 eV in 22 of 23 sampled cases, and lowered one O vacancy in a glass by 1.4 eV (23%). Both used only PET-MAD. Further starts from another learned potential lowered 5 of 50 cases by over 0.1 eV, by a median of 0.4 eV (19%) and up to 4.8, and the method says whether this case had those. No search annealed, so a lower form can still be missed, above all in a glass.", "notes": ["In LAK, r²SCAN and PBEsol the oxide's inner atoms hold a little charge at the Fermi level, in the tails of the electrode's states or in states of their own.", "The clean oxide has filled states of its own in its gap, 1.1 eV under the Fermi level in r²SCAN.", "With a free spin HSE06 makes a false magnet of this electrode (0.19 μB on its average atom), so its values here have no spin."], "conventions": "A formation energy exchanges atoms with F₂ molecules. Edges and peaks count from the Fermi level, and the near atoms' places from the defect, with z rising through the oxide from interface 1 to 2. The barrier runs from the Fermi level to the oxide's conduction edge. The bands' shift fades towards a far electrode because the two are shorted. The barrier's shift follows that of the bands back to the nearer interface, and a positive one raises the electrode's effective work function. A peak is one in the density of Kohn–Sham states on the oxide's atoms near the defect, between −5 and +2.8 eV, and isn't a charge transition level. An orbital of both spins that lay wholly on those atoms would count as two states.", "formation_energy_eV": {"HSE06": -3.94, "LAK": -4.06, "r²SCAN": -4.04, "PBEsol": -3.73}, "electron_barrier_of_the_clean_interface_eV": {"HSE06": 0.96, "LAK": 0.74, "r²SCAN": 0.75, "PBEsol": 0.64}, "shift_of_that_barrier_eV": {"HSE06": 0.16, "LAK": 0.14, "r²SCAN": 0.13, "PBEsol": 0.12}, "agreement_of_the_functionals": {"formation_energy": "the same sign in all, with a spread of 0.33 eV, or 8% of its mean size", "shift_of_the_barrier": "the same sign in all, with a spread of 0.04 eV, or 29% of its mean size"}, "relaxed_structure": {"r²SCAN": {"bonds_angstrom": {"F375": {"Ti19": 2.12, "Zr334": 2.14, "Zr341": 2.25}}, "broken_bonds_angstrom": {"Ti19–O345": 2.7, "Ti19–O348": 2.97}, "largest_move_of_a_host_atom_angstrom": {"within 5 Å": 0.73, "beyond": 0.21}, "near_atoms_angstrom": {"F375": [0.0, 0.0, 0.0], "Ti19": [0.53, -0.02, 2.06], "Zr334": [1.86, 0.72, -0.77], "Zr341": [-0.58, -1.97, -0.92], "O348": [-1.76, -1.33, 0.68], "O345": [0.61, 2.22, 0.57], "O371": [2.17, -0.74, 0.8], "O311": [0.83, -0.93, -2.12], "O330": [-1.73, -0.41, -1.92], "O309": [0.46, 1.66, -2.12], "O346": [0.53, -2.9, 0.53], "O368": [-2.71, 1.46, 0.88], "Zr342": [-3.15, 0.53, -0.87], "N37": [-1.1, 0.79, 3.09], "Ti15": [-2.67, -0.18, 2.08], "Hf307": [-0.49, 0.34, -3.41], "Ti16": [-1.15, 2.56, 2.04]}}}, "other_minima_without_the_electronic_search": {"r²SCAN": [{"eV_higher": 0.23, "bonded_to": "two Ti and one Zr"}, {"eV_higher": 0.41, "bonded_to": "two Zr and one Ti"}, {"eV_higher": 0.68, "bonded_to": "two Zr and one Ti"}]}, "electrons": {"HSE06": {"oxide_edges_nearest_the_defect_in_the_clean_stack_eV": {"valence": -4.61, "conduction": 0.96}, "those_edges_as_the_layer_of_defects_shifts_them_eV": {"valence": -4.51, "conduction": 1.06}, "peaks_that_it_adds_in_that_gap": "none found", "bader_electrons_gained_by_the_electrode": -0.33, "bader_charges": {"F375": -0.81, "Ti19": 1.81, "Zr334": 2.73, "Zr341": 2.7}, "their_changes_from_the_clean_stack": {"Ti19": -0.04, "Zr334": 0.04, "Zr341": 0.02}, "shift_of_the_oxide's_bands_eV_by_distance_from_that_interface": {"4 Å": 0.1, "7 Å": 0.12, "9 Å": 0.11, "12 Å": 0.08, "15 Å": 0.05}}, "LAK": {"oxide_edges_nearest_the_defect_in_the_clean_stack_eV": {"valence": -3.84, "conduction": 0.74}, "those_edges_as_the_layer_of_defects_shifts_them_eV": {"valence": -3.75, "conduction": 0.83}, "peaks_that_it_adds_in_that_gap": "none found", "bader_electrons_gained_by_the_electrode": -0.31, "bader_charges": {"F375": -0.8, "Ti19": 1.81, "Zr334": 2.72, "Zr341": 2.69}, "their_changes_from_the_clean_stack": {"Ti19": -0.04, "Zr334": 0.03, "Zr341": 0.03}, "spin_on_the_near_atoms_muB": 0.0, "shift_of_the_oxide's_bands_eV_by_distance_from_that_interface": {"4 Å": 0.09, "7 Å": 0.1, "9 Å": 0.09, "12 Å": 0.06, "15 Å": 0.04}}, "r²SCAN": {"oxide_edges_nearest_the_defect_in_the_clean_stack_eV": {"valence": -3.71, "conduction": 0.74}, "those_edges_as_the_layer_of_defects_shifts_them_eV": {"valence": -3.62, "conduction": 0.83}, "peaks_that_it_adds_in_that_gap": "none found", "bader_electrons_gained_by_the_electrode": -0.3, "bader_charges": {"F375": -0.79, "Ti19": 1.76, "Zr334": 2.68, "Zr341": 2.66}, "their_changes_from_the_clean_stack": {"Ti19": -0.04, "Zr334": 0.03, "Zr341": 0.02}, "spin_on_the_near_atoms_muB": 0.0, "shift_of_the_oxide's_bands_eV_by_distance_from_that_interface": {"4 Å": 0.09, "7 Å": 0.1, "9 Å": 0.09, "12 Å": 0.06, "15 Å": 0.04}}, "PBEsol": {"oxide_edges_nearest_the_defect_in_the_clean_stack_eV": {"valence": -3.24, "conduction": 0.63}, "those_edges_as_the_layer_of_defects_shifts_them_eV": {"valence": -3.16, "conduction": 0.71}, "peaks_that_it_adds_in_that_gap": "none found", "bader_electrons_gained_by_the_electrode": -0.28, "bader_charges": {"F375": -0.77, "Ti19": 1.68, "Zr334": 2.57, "Zr341": 2.54}, "their_changes_from_the_clean_stack": {"Ti19": -0.04, "Zr334": 0.03, "Zr341": 0.02}, "spin_on_the_near_atoms_muB": 0.0, "shift_of_the_oxide's_bands_eV_by_distance_from_that_interface": {"4 Å": 0.07, "7 Å": 0.08, "9 Å": 0.07, "12 Å": 0.05, "15 Å": 0.03}}}, "run_times": ["survey of an interstitial's places with the learned potential PET-MAD (375 atoms): 352 s on 16 vCPUs (AMD EPYC).", "search of the defect's forms with the learned potential PET-MAD (375 atoms): 486 s on 16 vCPUs (Intel Xeon).", "relaxation with r²SCAN, 6 runs (374 to 375 atoms): 123 to 1,313 s each on 32 vCPUs (AMD EPYC, AMD EPYC 9755, Intel Xeon).", "single point with r²SCAN, 4 runs (374 to 375 atoms): 703 to 4,794 s each on 32 vCPUs (AMD EPYC, AMD EPYC 9755, Intel Xeon).", "relaxations with a learned potential, and not DFT (375 atoms): 29 s on one shared H100.", "single point with HSE06, 2 runs (374 atoms): 148 to 2,319 s each on one H200.", "run in the DFT code that needed a larger machine (375 atoms): 3,378 s on 60 vCPUs (Intel Xeon).", "single point with HSE06 (375 atoms): 151 s on one H100.", "single point with LAK, 2 runs (374 to 375 atoms): 1,137 to 1,848 s each on 32 vCPUs (AMD EPYC, Intel Xeon).", "single point with PBEsol, 2 runs (374 to 375 atoms): 508 to 1,139 s each on 32 vCPUs (AMD EPYC, Intel Xeon)."]}